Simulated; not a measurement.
{"formula": "Ag2SO4", "space_group": "I-42m", "property": "elastic stiffness", "method": {"name": "r²SCAN, from the stresses under strains of about 1% with the atoms relaxed, at 0 K", "program": "dft", "known_error": "In our tests of r²SCAN on semiconductors and insulators without moments, the bulk modulus was typically 6% from the measured one (167 crystals), and the shear modulus 4%, mostly too high (57)."}, "notes": ["The constants are the independent ones, in Voigt's notation, with x along a and y in the plane of a and b.", "The first three moduli are a polycrystal's, as Hill's means of Reuss's and Voigt's bounds, and they give the sound speeds and the Debye temperature. The hydrostatic bulk modulus is a single crystal's, in the limit of zero pressure. The minimum conductivity is Cahill's estimate of what vibrations alone would carry in the same solid fully disordered, at high temperature, and isn't the crystal's.", "An elastically stable crystal can still have unstable vibrations.", "The remaining notes are on the crystal's structure and ground state.", "r²SCAN puts Cu's and Ag's filled d levels too high, so such a compound's gap is typically 0.8 to 1.5 eV too narrow, and can close."], "caution": "Some of these results are doubtful; see the notes after them.", "values": {"bulk_modulus_GPa": 48.3, "shear_modulus_GPa": 10.9, "young_modulus_GPa": 30.5, "poisson_ratio": 0.39, "elastically_stable": true, "elastic_constants_GPa": {"C11": 114, "C12": 73.1, "C13": 35.9, "C33": 35.2, "C44": 6.4, "C66": 11.3}, "density_g_per_cm3": 4.9, "hydrostatic_bulk_modulus_GPa": 35.2, "bulk_modulus_bounds_GPa": [35.2, 61.3], "shear_modulus_bounds_GPa": [9.2, 12.6], "universal_anisotropy_index": 2.6, "bulk_over_shear_modulus": 4.41, "young_moduli_along_x_y_z_GPa": [59.6, 59.6, 21.4], "linear_compressibilities_along_x_y_z_per_TPa": [-0.18, -0.18, 28.8], "longitudinal_sound_speed_km_per_s": 3.58, "transverse_sound_speed_km_per_s": 1.49, "mean_sound_speed_km_per_s": 1.69, "debye_temperature_K": 204, "minimum_lattice_thermal_conductivity_W_per_m_K": 0.6}, "measured": ["Measured on Ag2SO4 (orthorhombic, Fddd): density 5.45 g/cm³ (302.4 K).", "Measured on Ag2SO4 (Fddd): density 5450 kg/m³ (302 K).", "Measured on Ag2SO4 (orthorhombic, Fddd): density 5.45 g/cm³."], "structure": {"cell": {"a": 5.953, "c": 5.959}, "sites": [["Ag", "4d", 0, 0.5, 0.25], ["S", "2a", 0, 0, 0], ["O", "8i", 0.1459, 0.1459, 0.141]], "relaxed_in": "r²SCAN", "starting_structure": "a calculated one from the Alexandria database"}, "ground_state": {"method": "r²SCAN", "program": "dft", "energy_above_hull_meV_per_atom": 26, "magnetic_order": "none"}, "notes_on_the_results": {"notes": ["The crystal is so anisotropic that its polycrystal's moduli are only a rough guide.", "The remaining notes are on the crystal's structure and ground state.", "The crystal lies 26 meV per atom above another structure of this formula, one from the Materials Project in space group Fddd."]}, "run_times": {"this_property": ["r²SCAN relaxation in a fixed cell for the elastic constants, 5 runs (7 atoms, 192 k-points): from 9 s (1 step) to 33 s (6 steps) on 4 vCPUs (AMD EPYC), summing to 1.9 min."]}}